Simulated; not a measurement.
{"material": "amorphous Al₅₄Sr₂₉Si₁₇ oxide", "family": "silicate, aluminate and oxynitride glasses", "design": {"Al": 54, "Mg": 0, "Sr": 29, "La": 0, "Y": 0, "Sc": 0, "Ta": 0, "Ti": 0, "nitrogen": 0}, "nominal_atomic_percent": {"Al": 22.13, "Sr": 11.88, "Si": 6.97, "O": 59.02}, "method": "A learned potential (a NEP fitted to r²SCAN) cooled 15 melts of about 398 atoms from 3370 K at 7 K/ps in LAMMPS. Its dynamics became unstable in 1 more. Anions were kept from pairing in the melts, and any percentage of N in the name is of the anions. The densities and neighbours are the potential's, at 300 K, over the 15 that stayed amorphous. The mean coordination counts the anions around a cation, which lie within 2.4 Å of Al, 2.1 Å of Si and 3.3 Å of Sr. The neighbours are counted in the same way. The rest are means over small cells, which the potential quenched faster. r²SCAN in the DFT code relaxed the atoms without spin, in a cell whose volume the potential had set, and HSE06 was run on the result. A gap lies between a cell's highest filled and lowest empty levels at Γ, so tail and defect states count. The formation energy is from the elements' crystals and O₂ and N₂ molecules, with no correction. The quench is many orders of magnitude faster than any real melt's, and the glass has no hydrogen or pores, so a deposited film may be denser or lighter. This composition may crystallise or unmix when it is really melted.", "check_against_measurements": {"summary": "This method's density was compared with 56 measurements on bulk silicate, aluminate and oxynitride glasses, of which 23 were new after the potential's last refit. It was 4% low on average and 11% low at worst, in the only glass with Ta, and a change between two glasses was off by 3.7% (root mean square). Only one glass had Ti, and every one with nitrogen also had Mg, Sr, Sc, Y or La. The number density is the same quantity over the known mean mass, so it has the same errors. No deposited film was compared, and nor was any gap, formation energy or coordination number.", "properties": {"density": {"bar": "met", "least_change_taken_as_resolved": "8%"}, "number density": {"bar": "met", "least_change_taken_as_resolved": "8%"}}}, "density_g_per_cm3": {"mean": 3.268, "standard_error": 0.011}, "atoms_per_nm3": {"mean": 70.864, "standard_error": 0.233}, "mean_coordination": {"mean": 4.921, "standard_error": 0.014}, "formation_energy_ev_per_atom": {"mean": -3.173, "standard_error": 0.006}, "r2scan_gap_ev": {"mean": 4.097, "standard_error": 0.102}, "hse06_gap_ev": {"mean": 5.138, "standard_error": 0.11}, "each_glass_density_g_per_cm3": [3.249, 3.277, 3.291, 3.315, 3.318, 3.181, 3.264, 3.226, 3.208, 3.259, 3.297, 3.25, 3.301, 3.319, 3.259], "neighbours": {"Al": {"O": {"number": 4.084, "distance_angstrom": 1.778}}, "Si": {"O": {"number": 4.0, "distance_angstrom": 1.637}}, "Sr": {"O": {"number": 7.024, "distance_angstrom": 2.696}}}, "small_cells": {"asked": 6, "relaxed": 6, "with_hse06": 6, "whose_relaxation_ended_early": 0, "with_crystalline_order": 0}, "run_times": ["a learned potential's quench at 7 K/ps in LAMMPS, 4 melts to a run, 4 runs (398 to 400 atoms): 3,907 to 4,513 s each on 4 vCPUs (AMD EPYC).", "a learned potential's quench of 6 small cells in LAMMPS (81 atoms): 261 s on 4 vCPUs (AMD EPYC).", "r²SCAN relaxation, 6 runs (80 to 83 atoms): 29 to 86 s each on 16 vCPUs (AMD EPYC).", "r²SCAN single point, 6 runs (80 to 83 atoms): 8 to 12 s each on 16 vCPUs (AMD EPYC).", "HSE06 single point, 6 runs (80 to 83 atoms): 12 to 45 s each on 16 vCPUs (AMD EPYC, Intel Xeon)."]}